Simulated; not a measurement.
{"formula": "ScPd2Cu", "space_group": "Fm-3m", "property": "Bader charges", "method": {"name": "r²SCAN, with Bader's analysis of the density", "program": "our DFT code", "known_error": "In our tests on over 100 crystals, our DFT code's and VASP's mean charges of an element differed by 0.01 e in the median, and by about 0.3 e at most, in perchlorates, where our DFT code's match a calculation with all the electrons."}, "notes": ["A Bader charge is not an oxidation state: in a salt it's usually smaller, and in an alloy it also counts how the atoms share the space.", "Our own script averages the atoms' charges, and gives any maximum of the density on a bond between two like atoms of a non-metal or metalloid to those atoms.", "Electrons between the atoms, as in an electride, count as an atom's unless the density has a maximum there."], "caution": "The crystal's structure or ground state is in some doubt; see the notes after the results.", "values": {"mean_charges_e": {"Sc": 1.65, "Pd": -0.81, "Cu": -0.03}, "mean_basin_volumes_Å3": {"Sc": 9.8, "Pd": 19.0, "Cu": 13.1}}, "structure": {"cell": {"a": 6.248}, "sites": [["Sc", "4a", 0, 0, 0], ["Pd", "8c", 0.25, 0.25, 0.25], ["Cu", "4b", 0.5, 0.5, 0.5]], "relaxed_in": "r²SCAN", "starting_structure": "a calculated one from the Materials Project"}, "ground_state": {"method": "r²SCAN", "program": "our DFT code", "energy_above_hull_meV_per_atom": 78, "magnetic_order": "none"}, "notes_on_the_results": {"notes": ["The remaining notes are on the crystal's structure and ground state.", "Another structure of this formula, one from Alexandria in space group P4/mmm, lies 74 meV per atom below the crystal."]}, "run_times": {"this_property": ["Our DFT code, r²SCAN single point with Bader charges (4 atoms, 15×15×15 k-mesh): 11 s on 4 vCPUs (Intel Xeon)."]}}